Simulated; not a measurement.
{"formula": "FeThBr6", "space_group": "C2/c", "property": "altermagnetism and spin splitting", "method": {"name": "r²SCAN+U+rVV10 (U = 2.5 eV on Fe)", "program": "dft", "known_error": "Its classing of a given order agreed with a second analysis for all 137 antiferromagnets in our tests, so it is as sure as the calculated order and structure."}, "notes": ["In the calculated order, spins are opposed in all of the Fe–Fe pairs at 6.38 Å and in none at 6.85 Å. The real crystal's pattern can be another.", "The values leave out spin–orbit coupling.", "The remaining notes are on the crystal's structure and ground state.", "The crystal's structure is within 0.1 Å of space group P-31c.", "In our tests on five chlorides and bromides, the gap in r²SCAN with a U was up to 1.5 eV too narrow.", "r²SCAN+U+rVV10 can choose the wrong magnetic order, or give one to a crystal that really has none.", "With a U, an order of the d orbitals can distort a crystal far more than it really does."], "values": {"is_altermagnet": false, "largest_spin_moment_within_a_sphere_μB": 3.65}, "structure": {"cell": {"a": 6.874, "b": 11.857, "c": 12.766, "beta": 90.17}, "sites": [["Fe", "4e", 0, 0.0011, 0.25], ["Th", "4e", 0, 0.6636, 0.25], ["Br", "8f", 0.1527, 0.1574, 0.1276], ["Br", "8f", 0.1548, 0.156, 0.6284], ["Br", "8f", 0.1863, 0.4999, 0.6239]], "relaxed_in": "r²SCAN+U+rVV10 (U = 2.5 eV on Fe)", "starting_structure": "a guess, made by putting other elements into a structure that a learned potential had relaxed, and scaling its cell"}, "ground_state": {"method": "r²SCAN+U+rVV10", "program": "dft", "energy_above_hull_meV_per_atom": 51, "magnetic_order": "antiferromagnetic"}, "notes_on_the_results": {"notes": ["It isn't an altermagnet, since an inversion takes one spin's atoms to the other's, which makes the two spins' bands the same at every k-point. None of the orders that were searched is one.", "The remaining notes are on the crystal's structure and ground state.", "The crystal's relaxation began in space group P-31c with 16 atoms in the primitive cell, and didn't keep that symmetry."]}}